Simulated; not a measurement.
{"series": "desorption of a radical, as the reaction changes (crystal: GaP; face: (001)-2×4 with mixed dimers; cover of the other sites: none; other atom's group: nothing; at a surface Ga atom)", "what_changes": "the reaction", "about": "These values are gathered from the members' own records, and the series may have further members that aren't given here. A pair of members is compared in the methods that have both. The methods disagree on it if two put it in opposite orders, each by more than any stated margin, and it's otherwise too close to tell if one is within that margin. Signs are counted likewise. A percentage is null where the mean size is within the margin. Agreement between methods doesn't show that they're right.", "quantities": [{"quantity": "the desorption energy, in eV", "methods_and_checks": ["Plane-wave PAW DFT on slabs in the DFT code, with no zero-point terms. A learned potential proposed the structures, r²SCAN+rVV10 converged them, and any other method is a single point on those. Too few measurements were found to check this sort of step. Against the measured barrier to methyl's desorption from GaAs(001), whose face and coverage needn't be ours, r²SCAN+rVV10 was 0.37 eV too low (19% of its size). On the same structures the error was 0.26 eV (13%) in HSE06-D3(BJ), 0.36 eV (18%) in rev-vdW-DF2, 0.74 eV (38%) in RPBE. RPBE has no dispersion term, so can put a state that dispersion binds, as it does a large adsorbed molecule, far too high. The methods' agreement is therefore also counted without it."], "members": [{"member": "CH₃* → CH₃(g)", "r²SCAN+rVV10": 1.36, "HSE06-D3(BJ)": 1.39, "rev-vdW-DF2": 1.44, "RPBE": 1.15}, {"member": "Cl* → Cl(g)", "r²SCAN+rVV10": 2.8, "HSE06-D3(BJ)": 2.74, "rev-vdW-DF2": 2.73, "RPBE": 2.51}, {"member": "C₂H₅* → C₂H₅(g)", "r²SCAN+rVV10": 1.18, "HSE06-D3(BJ)": 1.21, "rev-vdW-DF2": 1.25, "RPBE": 0.86}, {"member": "H* → H(g)", "r²SCAN+rVV10": 1.74, "HSE06-D3(BJ)": 1.58, "rev-vdW-DF2": 1.75, "RPBE": 1.54}], "agreement": {"margin": 0.03, "all methods but RPBE": {"on_each_member's_sign": {"agree": 4, "disagree": 0}, "on_each_pair's_order": {"agree": 6, "disagree": 0}}, "all methods": {"on_each_member's_sign": {"agree": 4, "disagree": 0}, "on_each_pair's_order": {"agree": 6, "disagree": 0}}, "HSE06-D3(BJ) against r²SCAN+rVV10": {"on_each_member's_sign": {"agree": 4, "disagree": 0}, "on_each_pair's_order": {"agree": 6, "disagree": 0}, "mean_difference": -0.04, "mean_absolute_difference_as_percent_of_the_mean_size": 4.0, "mean_absolute_difference_in_changes_between_members_as_percent_of_their_mean_size": 12.6}, "rev-vdW-DF2 against r²SCAN+rVV10": {"on_each_member's_sign": {"agree": 4, "disagree": 0}, "on_each_pair's_order": {"agree": 6, "disagree": 0}, "mean_difference": 0.0225, "mean_absolute_difference_as_percent_of_the_mean_size": 3.2, "mean_absolute_difference_in_changes_between_members_as_percent_of_their_mean_size": 9.7}, "RPBE against r²SCAN+rVV10": {"on_each_member's_sign": {"agree": 4, "disagree": 0}, "on_each_pair's_order": {"agree": 6, "disagree": 0}, "mean_difference": -0.255, "mean_absolute_difference_as_percent_of_the_mean_size": 14.4, "mean_absolute_difference_in_changes_between_members_as_percent_of_their_mean_size": 8.4}}}]}